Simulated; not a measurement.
{"formula": "GdFe2", "space_group": "Fd-3m", "property": "relaxed structure and ground state", "method": {"name": "revPBE+D3", "program": "dft", "in_general": "The crystal is relaxed with density functional theory in a plane-wave PAW code, using revPBE+D3, with spin. That is revPBE, a GGA functional, with the D3(BJ) correction for dispersion forces. DFT starts from a learned potential's guess (PET-MAD or PET-OMat) where that lies near the starting structure, and from the starting structure too where the guess goes far. A few collinear magnetic orders are tried wherever a moment survives, and the relaxation keeps the starting symmetry unless such an order lowers it. All this is at 0 K, for perfectly ordered crystals, without zero-point energy, spin–orbit coupling or a Hubbard U."}, "structure": {"origin_choice": 2, "cell": {"a": 7.151}, "sites": [["Gd", "8a", 0.125, 0.125, 0.125], ["Fe", "16d", 0.5, 0.5, 0.5]], "relaxed_in": "revPBE+D3", "starting_structure": "a calculated one from the Materials Project", "before_relaxation": {"space_group": "Fd-3m", "origin_choice": 2, "cell": {"a": 7.38}, "sites": [["Gd", "8a", 0.125, 0.125, 0.125], ["Fe", "16d", 0.5, 0.5, 0.5]]}}, "values": {"volume_Å3_per_atom": 15.24, "density_g_per_cm3": 9.77, "formation_energy_eV_per_atom": -0.129, "band_gap_eV": 0.0, "magnetic_order": "ferrimagnetic", "net_spin_moment_μB_per_formula_unit": 4.0, "largest_atomic_spin_moment_μB": 7.26}, "notes_on_the_results": {"notes": ["Relaxed GdFe₂: space group Fd-3m, 6 atoms in the primitive cell, 15.24 Å³ per atom, 9.77 g/cm³", "Neighbours: Gd has 12 Fe at 2.96 Å and 4 Gd at 3.10 Å. Fe has 6 Fe at 2.53 Å and 6 Gd at 2.96 Å [icosahedron].", "Formation energy: −0.129 eV per atom, from hcp Gd (space group P6_3/mmc, antiferromagnetic in revPBE+D3, unlike the real metal) and ferromagnetic bcc Fe (space group Im-3m).", "Magnetism: ferrimagnetic, with a net moment of 4.00 μB per formula unit (μ₀M = 1.019 T). Spins are parallel out to 2.53 Å, and opposed in all of the Fe–Gd pairs at 2.96 Å and in none of the Gd–Gd pairs at 3.10 Å. The moments within atomic spheres, whose radii are about 0.4 of each atom's shortest bond and so grow with it, are Gd 7.26, Fe −1.89 μB.", "This is the lowest state found from 18 collinear starts. On the structure relaxed from parallel spins, rougher runs with fewer k-points give the states these energies in meV per Gd or Fe atom, by the share of pairs that are opposed: this order (none of Fe–Fe at 2.53 Å, none of Gd–Gd at 3.10 Å and all of Fe–Gd at 2.96 Å), −94; none of Fe–Fe at 2.53 Å, all of Gd–Gd at 3.10 Å and half of Fe–Gd at 2.96 Å, −44; parallel, 0. With the full k-points, and relaxed only where that promised a gain, this state lies 93 meV per Gd or Fe atom below parallel spins. Relaxing this order promised next to no gain, so its structure is the one to which the parallel start relaxed. The list leaves out further states, from +12.7 up.", "Band gap (revPBE+D3): none, so it is a metal. The density of states at the Fermi level, averaged over about 0.1 eV, is 1.04 per eV per atom. Its spin polarisation is 1%, in favour of the majority spin."]}, "run_times": {"this_calculation": ["revPBE+D3 single point, 19 runs (spin-polarised): from 4 s (6 atoms, 7×7×7 k-mesh, light settings) to 47 s (12 atoms, 216 k-points, light settings) on 4 vCPUs (AMD EPYC), summing to 4.5 min.", "revPBE+D3 single point, 2 runs (12 atoms, spin-polarised): 16 s (216 k-points, light settings) and 37 s (490 k-points) on 16 vCPUs.", "revPBE+D3 relaxation, 2 runs (6 atoms, 432 k-points, spin-polarised): 5 s (2 steps) and 13 s (5 steps) on 4 vCPUs (AMD EPYC).", "revPBE+D3 relaxation (12 atoms, 216 k-points, spin-polarised, 7 steps): 20 s on 16 vCPUs (AMD EPYC).", "revPBE+D3 single point, 6 runs (spin-polarised, light settings): from 13 s (6 atoms, 7×7×7 k-mesh) to 2.8 min (12 atoms, 216 k-points) on 4 vCPUs (AMD EPYC), summing to 6.7 min.", "revPBE+D3 single point (12 atoms, 216 k-points, spin-polarised, light settings): 88 s on 16 vCPUs (AMD EPYC).", "revPBE+D3 single point with band energies (6 atoms, 1,024 k-points, bands at 96 k-points, spin-polarised): 10 s on 4 vCPUs (AMD EPYC).", "s-dftd3, D3 dispersion energies at several volumes (6 atoms): 1 s on 4 vCPUs (AMD EPYC).", "Together these used 89 vCPU-minutes."]}}